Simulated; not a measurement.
{"formula": "AgPdSe3", "space_group": "C2/m", "property": "optical response and colour of a metal", "method": {"name": "r²SCAN", "program": "dft", "known_error": "In our tests on 21 metals, its reflectance near 633 nm missed the measured one by 4 percentage points in the median, but by 19 to 28 in copper, TiN and AuAl₂, and in an earlier test by 38 in VN."}, "notes": ["The spectrum is that of independent particles, without local fields or spin–orbit coupling. The free electrons' damping isn't calculated, but taken as 0.1 eV. The transitions between bands are smeared by 0.1 eV, and their lifetimes, which would smooth peaks and dips, are left out.", "A reflectance is a flat surface's at normal incidence, and the colour is that of its mirror reflection in daylight. They and ε are means over polarisations. The film is free-standing and has that mean ε, and the sunlight is AM1.5G. The sphere is far smaller than the wavelength, and a value for a range is a mean over photon energy.", "r²SCAN puts the filled d bands of Ag too high, so any transitions from them begin too low, in a true metal by some tenths of an eV.", "The lowest plasmon is taken as the first energy at which ε₁ rises through zero with an ε₂ under 2, or under 5 if that zero is sharp. The strongest peak of energy loss can lie far higher. Over 8 eV ε₁ often grazes zero, so the plasmon can be many eV wide, and another zero could have counted. Its energy hasn't been tested against measurement."], "structure": {"cell": {"a": 6.96, "b": 12.258, "c": 5.915, "beta": 119.73}, "sites": [["Ag", "4i", 0.1237, 0, 0.2871], ["Pd", "4g", 0, 0.3329, 0], ["Se", "4i", 0.4841, 0, 0.2381], ["Se", "8j", 0.0784, 0.1877, 0.7383]], "relaxed_in": "r²SCAN", "starting_structure": "a calculated one from the Alexandria database"}, "values": {"unscreened_plasma_energy_of_free_electrons_eV": 2.72, "least_unscreened_plasma_energy_over_polarisations_eV": 1.22, "polarisation_of_plasmon_and_onset": "in the direction in which the crystal conducts best", "lowest_plasmon_eV": 15.17, "interband_onset_eV": null, "reflectance_percent": {"450 nm": 38, "550 nm": 46, "633 nm": 51, "650 nm": 53}, "permittivity_at_633_nm": {"ε1": -2.3, "ε2": 14}, "interband_ε2": {"0.5 eV": 24, "0.75 eV": 23, "1 eV": 21, "1.25 eV": 24, "1.5 eV": 26, "2 eV": 14, "3 eV": 7.0, "5 eV": 6.0}, "plasmonic_quality_−ε1/ε2_at_633_nm": 0.16, "colour_CIELAB": {"L*": 74, "a*": 0, "b*": 9, "C*": 9}, "sunlight_absorbed_by_an_opaque_piece_percent": 50, "daylight_through_a_10_nm_film_percent": 36, "width_of_hyperbolic_range_eV": 0.12, "absorption_of_a_small_sphere_in_water_um2_per_um3": {"400 to 700 nm": 24, "700 to 1350 nm": 5.3}, "mean_interband_ε2_from_800_to_2500_nm": 23}, "ground_state": {"method": "r²SCAN", "program": "dft", "energy_above_hull_meV_per_atom": 60, "magnetic_order": "none"}, "notes_on_the_results": {"notes": ["The free electrons' plasma energy is 2.72 eV (3.5 nearly perpendicular to the ab plane, 2.9 at 10° from a and 1.2 along b). The plasmon is given for light polarised in the direction in which the crystal conducts best. That polarisation's ε₁ first rises through zero at 0.62 eV, but with an ε₂ of 37 that is too damped to count as a plasmon. The lowest zero that is sharp, or has little loss, is the plasmon at 15.17 eV.", "Up to 8 eV, the mean ε₂ of the transitions between bands has a local peak of 28 at 1.4 eV. For light polarised in the direction in which the crystal conducts best, the ε₂ of the transitions between bands is already over 1 at 0.3 eV, the lowest energy that is looked at, so no onset is given. A clear window, in which it stays under 1 just above the plasmon, is looked for only where the plasmon lies under 5 eV.", "At 633 nm, depending on the polarisation, the reflectance runs from 48 to 55%, a contrast of 7 points.", "The absorption of a small sphere of it in water has no strong, clear peak between 0.5 and 5 eV, but rises to 58 μm² per μm³ by 5 eV. The sphere's plasmon needs ε₁ near −3.5 and a small ε₂.", "From 0.3 eV, the lowest energy that is looked at, to 0.42 eV the crystal is hyperbolic: ε₁ is negative for one polarisation and positive for another, and in both larger in size than ε₂. The loss matters least at 0.35 eV, where ε is −56 + 40i at 55° from a and 21 + 15i along b. Its upper end is set by the negative ε₁, and just beyond it ε is −30 + 32i nearly perpendicular to the bc plane."]}, "run_times": {"this_property": ["r²SCAN single point with independent-particle optics (10 atoms, 280 k-points, 140-point k-mesh for the optics, 159 bands, k·p interpolation between the k-points): 42 s on 16 vCPUs (AMD EPYC)."]}}